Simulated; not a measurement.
{"formula": "Gd2Ti2O5Te2", "space_group": "I4/mmm", "property": "plasma frequency and Fermi velocity", "method": {"name": "r²SCAN+rVV10", "program": "The DFT code and BoltzTraP2 26.3.1", "known_error": "In our tests on 28 metals, its plasma frequencies missed the measured ones by 13% in the median and were mostly too high, most of all in the magnets Fe and FeSn, at 1.7 and 2.6 times the measured."}, "notes": ["BoltzTraP2 interpolated the bands from 9114 irreducible k-points. The sums over the Fermi surface are at 300 K, without spin–orbit coupling. The plasma frequency is Drude's, unscreened. All electrons are taken to have one mean free path λ, which isn't calculated. Correlations that make electrons heavier are left out.", "These are the figures of the magnetic order that is given, and can change much with that order.", "The remaining notes are on the crystal's structure and ground state.", "Without a U, r²SCAN+rVV10 can turn an insulating oxide or halide with moments into a metal."], "caution": "Some of these results are doubtful; see the notes after them.", "structure": {"cell": {"a": 3.854, "c": 26.71}, "sites": [["Gd", "4e", 0, 0, 0.362], ["Ti", "4e", 0, 0, 0.0672], ["O", "2a", 0, 0, 0], ["O", "8g", 0, 0.5, 0.0832], ["Te", "4e", 0, 0, 0.1938]], "relaxed_in": "r²SCAN+rVV10", "starting_structure": "a calculated one, made by putting other elements into a structure from the Materials Project or the Crystallography Open Database and relaxing it with the learned potential PET-OMat"}, "values": {"plasma_frequency_eV": 1.36, "rms_fermi_velocity_1e5_m_per_s": 2.81, "resistivity_times_mean_free_path_1e-16_ohm_m2": 80.3, "lowest_plasma_frequency_eV": 0.04, "highest_plasma_frequency_eV": 1.66, "resistivity_times_mean_free_path_along_best_axis_1e-16_ohm_m2": 53.6, "resistivity_times_mean_free_path_along_worst_axis_1e-16_ohm_m2": null}, "ground_state": {"method": "r²SCAN+rVV10", "program": "dft", "energy_above_hull_meV_per_atom": 49, "magnetic_order": "antiferromagnetic", "kind_of_order_is_decided_in_this_method": false}, "notes_on_the_results": {"notes": ["The plasma frequency is 1.66 eV in the ab plane and 0.04 along c, with a root mean square of 1.36. On their own k-mesh, these sums have 0.16 states per eV and atom at the Fermi level.", "The resistivity times λ is 53.6 × 10⁻¹⁶ Ω m² in the ab plane and 49000 along c, with a harmonic mean of 80.3. A product of over 999 isn't given as a value, since it is only rough, and the k-mesh's noise can make it far too low.", "These figures aren't quite converged: between the two densest k-meshes that were used, the lowest, the middle and the highest plasma frequency differ by 0.08, 0.03 and 0.04 eV, and their root mean square by 2%.", "A plasma frequency under 0.2 eV may be mostly the k-mesh's noise.", "In this method it has few carriers, whose number rests on a slight overlap of the bands, so these figures are only rough.", "The remaining notes are on the crystal's structure and ground state.", "The magnetic order is undecided, since the lowest states are too close to rank with confidence.", "r²SCAN+rVV10 can choose the wrong magnetic order in a metal."]}, "run_times": {"this_property": ["r²SCAN+rVV10 single point with band energies, 41 runs (22 atoms, 324 k-points, spin-polarised): from 67 s (bands at 320 k-points) to 5.6 min (bands at 414 k-points) on 16 vCPUs, summing to 2.3 h.", "BoltzTraP2, band interpolation and Boltzmann transport, 4 runs (22 atoms): from 2 s (18 bands, 64 irreducible k-points) to 8 s (20 bands, 1,152 irreducible k-points) on 4 vCPUs (Intel Xeon), summing to 18 s.", "BoltzTraP2, band interpolation and Boltzmann transport, 2 runs (22 atoms, 20 bands): 38 s (3,341 irreducible k-points) and 3.9 min (9,114 irreducible k-points) on 32 vCPUs (AMD EPYC).", "Together these used 40 vCPU-hours."]}}